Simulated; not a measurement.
{"formula": "Ba3GaSb3", "space_group": "Pnma", "property": "electric field gradients and quadrupole couplings", "method": {"name": "r²SCAN+rVV10", "program": "dft", "known_error": "In our tests on 74 crystals, 83 quadrupole couplings of various elements lay typically 10% from the measured ones, and within 25% four times in five, though small ones can be far off."}, "notes": ["The gradients are for atoms at rest. Vzz is the tensor's principal value of largest size. A coupling is the size of eQVzz/h, for the isotope's tabulated quadrupole moment Q (Stone, IAEA, INDC(NDS)-0833, 2021). A site's number counts its element's sites in the structure's order.", "Spin–orbit coupling is left out, which can move the gradients at and beside Sb. In our tests it moved some heavy elements' by next to nothing, and Bi's in Bi₂Se₃ by over half.", "The remaining notes are on the crystal's structure and ground state.", "A crystal with this formula and space group has been made, but this one began from another, predicted structure, and needn't have the same arrangement of atoms.", "The ground state's band edges weren't searched for again with spin–orbit coupling, so its gap with that may be too wide. The ground state's two gaps alone don't show whether spin–orbit coupling has inverted the bands."], "caution": "Some of these results are doubtful; see the notes after them.", "values": {"sites": {"Ba1": {"Vzz_1e21_V_per_m2": 4.51, "asymmetry": 0.41, "isotope": "137Ba", "quadrupole_coupling_size_MHz": 25.7, "highest_NQR_line_MHz": 13.2}, "Ba2": {"Vzz_1e21_V_per_m2": 8.77, "asymmetry": 0.34, "isotope": "137Ba", "quadrupole_coupling_size_MHz": 50.0, "highest_NQR_line_MHz": 25.5}, "Ba3": {"Vzz_1e21_V_per_m2": 5.97, "asymmetry": 0.19, "isotope": "137Ba", "quadrupole_coupling_size_MHz": 34.1, "highest_NQR_line_MHz": 17.1}, "Ga": {"Vzz_1e21_V_per_m2": -3.02, "asymmetry": 0.65, "isotope": "69Ga", "quadrupole_coupling_size_MHz": 12.5, "highest_NQR_line_MHz": 6.67}, "Sb1": {"Vzz_1e21_V_per_m2": -27.8, "asymmetry": 0.96, "Vzz_axis": "at 90° to its shortest bond (to Ga)", "isotope": "121Sb", "quadrupole_coupling_size_MHz": 365, "highest_NQR_line_MHz": 97.1}, "Sb2": {"Vzz_1e21_V_per_m2": 32.3, "asymmetry": 0.29, "Vzz_axis": "towards a neighbouring Ga", "isotope": "121Sb", "quadrupole_coupling_size_MHz": 424, "highest_NQR_line_MHz": 125}, "Sb3": {"Vzz_1e21_V_per_m2": 30.1, "asymmetry": 0.11, "Vzz_axis": "towards a neighbouring Ga", "isotope": "121Sb", "quadrupole_coupling_size_MHz": 396, "highest_NQR_line_MHz": 118}}}, "structure": {"cell": {"a": 14.234, "b": 4.867, "c": 15.192}, "sites": [["Ba", "4c", 0.0731, 0.25, 0.1083], ["Ba", "4c", 0.2762, 0.25, 0.2828], ["Ba", "4c", 0.3635, 0.25, -0.0128], ["Ga", "4c", 0.0686, 0.25, 0.7048], ["Sb", "4c", 0.0295, 0.25, 0.341], ["Sb", "4c", 0.0998, 0.25, 0.8832], ["Sb", "4c", 0.2371, 0.25, 0.6173]], "relaxed_in": "r²SCAN+rVV10", "starting_structure": "a guess, made by putting other elements into a known structure and scaling its cell"}, "ground_state": {"method": "r²SCAN+rVV10", "program": "dft", "energy_above_hull_meV_per_atom": 54, "magnetic_order": "none"}, "notes_on_the_results": {"notes": ["By Löwdin's projections, Sb1's p orbital along the axis of Vzz holds 1.44 electrons, and the two across it 1.16 each on average; Sb2's p orbital along the axis of Vzz holds 1.06 electrons, and the two across it 1.39 each on average; Sb3's p orbital along the axis of Vzz holds 1.06 electrons, and the two across it 1.38 each on average. These counts move charge from anions to cations, so they compare only between sites with like neighbours, and to about 0.03 electron. In our tests such counts followed large changes of a gradient, but not always those of about 10%.", "Where the asymmetry is near 1, Vzz's sign and axis say little.", "The remaining notes are on the crystal's structure and ground state.", "The crystal lies 54 meV per atom above another structure of this formula, one from the Materials Project in space group Pnma too but with its atoms arranged differently.", "In r²SCAN+rVV10, a gap as narrow as this crystal's is often half the real one, or less."]}, "run_times": {"this_property": ["r²SCAN+rVV10 single point with electric field gradients, 2 runs (28 atoms): 34 s (48 k-points) and 70 s (108 k-points) on 16 vCPUs (Intel Xeon).", "r²SCAN+rVV10 single point (28 atoms, 90 k-points): 1.9 min on 16 vCPUs (Intel Xeon).", "Together these used 58 vCPU-minutes."]}}